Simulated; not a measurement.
{"formula": "CsKCuBr4", "space_group": "P2_1/m", "property": "altermagnetism and spin splitting", "method": {"name": "r²SCAN+U+rVV10 (U = 3 eV on Cu)", "program": "dft", "known_error": "Its classing of a given order agreed with a second analysis for all 137 antiferromagnets in our tests, so it is as sure as the calculated order and structure."}, "notes": ["These values belong to the calculated collinear order, which may well not be the real one, and another order would have others.", "In the calculated order, spins are opposed in half of the Cu–Cu pairs at 5.96 Å and in all at 6.32 Å. The real crystal's pattern can be another.", "The remaining notes are on the crystal's structure and ground state.", "In our tests on five chlorides and bromides, the gap in r²SCAN with a U was up to 1.5 eV too narrow.", "r²SCAN+U+rVV10 can choose the wrong magnetic order, or give one to a crystal that really has none."], "values": {"is_altermagnet": false, "largest_spin_moment_within_a_sphere_μB": 0.49}, "structure": {"cell": {"a": 6.325, "b": 7.678, "c": 9.717, "beta": 100.84}, "sites": [["Cs", "2e", 0.2327, 0.25, 0.4136], ["K", "2e", 0.6627, 0.25, 0.9557], ["Cu", "2e", 0.1215, 0.25, 0.7932], ["Br", "2e", 0.1856, 0.25, 0.0424], ["Br", "2e", 0.7897, 0.25, 0.633], ["Br", "4f", 0.2817, 0.5179, 0.7465]], "relaxed_in": "r²SCAN+U+rVV10 (U = 3 eV on Cu)", "starting_structure": "a calculated one from the Alexandria database"}, "ground_state": {"method": "r²SCAN+U+rVV10", "program": "dft", "energy_above_hull_meV_per_atom": 23, "magnetic_order": "antiferromagnetic"}, "notes_on_the_results": {"notes": ["It isn't an altermagnet, since a translation takes one spin's atoms to the other's, which makes the two spins' bands the same at every k-point. None of the orders that were searched is one."]}}